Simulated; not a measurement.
{"formula": "Cu17Mg7O24", "space_group": "Pmm2", "property": "relaxed structure and formation energy", "method": {"name": "r²SCAN", "program": "dft", "known_error": "On oxides and halides in our tests, it missed measured formation enthalpies by 0.07 eV per atom and volumes by 1% on average. Its competing phases and elements may have used any of our builds. Put on one zero, their energies agreed within 0.13 meV per atom in nine of ten, but about one magnetic run in fifty ended in another state."}, "notes": ["A learned potential took the relaxation's first steps, and DFT finished it. No distortion of lower symmetry was looked for, except any that an order of spins or orbitals brings, so the crystal may be unstable against one.", "The hull is built from a list of measured and predicted phases of these elements, in the same method. Most of those were relaxed by a learned potential and then loosely by DFT, which in a few left the potential's cell as it was.", "In our tests the cohesive energies of 22 transition metals missed by 0.4 eV per atom on average, and a compound carries its elements' errors in proportion.", "A label such as Cu1 counts that element's sites, in the structure's order.", "The formation energy is relative to fcc Cu, hcp Mg and O₂ molecules.", "Our list of phases has no other structure of this formula, so none was compared.", "The relaxed crystal is itself among the listed phases, one from the Materials Project.", "r²SCAN can choose the wrong magnetic order, or give one to a crystal that really has none."], "caution": "Some of these results are doubtful; see the notes after them.", "structure": {"cell": {"a": 7.964, "b": 9.4, "c": 6.392}, "sites": [["Cu", "1a", 0, 0, 0], ["Cu", "2g", 0, 0.3373, 0.1069], ["Cu", "2g", 0, 0.3371, 0.601], ["Cu", "2h", 0.5, 0.3364, 0.1063], ["Cu", "2h", 0.5, 0.3365, 0.6089], ["Cu", "4i", 0.248, 0.1639, 0.7734], ["Cu", "4i", 0.2496, 0.1639, 0.2746], ["Mg", "1a", 0, 0, 0.4992], ["Mg", "1c", 0.5, 0, 0.5008], ["Mg", "1c", 0.5, 0, 1.001], ["Mg", "2f", 0.2496, 0.5, 0.879], ["Mg", "2f", 0.2507, 0.5, 0.3786], ["O", "1b", 0, 0.5, 0.424], ["O", "1b", 0, 0.5, 0.9272], ["O", "1d", 0.5, 0.5, 0.4292], ["O", "1d", 0.5, 0.5, 0.9279], ["O", "2e", 0.2416, 0, 0.9525], ["O", "2e", 0.2503, 0, 0.4521], ["O", "2g", 0, 0.1562, 0.7377], ["O", "2g", 0, 0.1585, 0.2555], ["O", "2h", 0.5, 0.1522, 0.2435], ["O", "2h", 0.5, 0.1516, 0.749], ["O", "4i", 0.2506, 0.3468, 0.6343], ["O", "4i", 0.2504, 0.3466, 0.1341]], "relaxed_in": "r²SCAN", "before_relaxation": {"source": "a calculated one from the Materials Project", "space_group": "Pmm2", "cell": {"a": 8.088, "b": 9.428, "c": 6.473}, "sites": [["Cu", "1a", 0, 0, 0], ["Cu", "2g", 0, 0.3362, 0.0928], ["Cu", "2g", 0, 0.3357, 0.585], ["Cu", "2h", 0.5, 0.3354, 0.0933], ["Cu", "2h", 0.5, 0.3352, 0.5937], ["Cu", "4i", 0.2488, 0.1648, 0.7624], ["Cu", "4i", 0.2497, 0.1648, 0.2633], ["Mg", "1a", 0, 0, 0.4951], ["Mg", "1c", 0.5, 0, 0.4928], ["Mg", "1c", 0.5, 0, 0.9921], ["Mg", "2f", 0.2496, 0.5, 0.8624], ["Mg", "2f", 0.2508, 0.5, 0.3625], ["O", "1b", 0, 0.5, 0.4112], ["O", "1b", 0, 0.5, 0.9165], ["O", "1d", 0.5, 0.5, 0.4163], ["O", "1d", 0.5, 0.5, 0.9169], ["O", "2e", 0.2444, 0, 0.9352], ["O", "2e", 0.2499, 0, 0.438], ["O", "2g", 0, 0.1586, 0.7335], ["O", "2g", 0, 0.1595, 0.2491], ["O", "2h", 0.5, 0.1523, 0.2361], ["O", "2h", 0.5, 0.1523, 0.7406], ["O", "4i", 0.2489, 0.3463, 0.6177], ["O", "4i", 0.25, 0.3463, 0.1175]]}}, "values": {"formation_energy_eV_per_atom": -1.368, "energy_above_hull_meV_per_atom": 45, "cohesive_energy_eV_per_atom": 4.42, "band_gap_eV": 0.36, "density_g_per_cm3": 5.67, "volume_Å3_per_atom": 9.97, "magnetic_order": "ferrimagnetic", "kind_of_order_is_decided_in_this_method": true, "net_moment_μB_per_formula_unit": 1.0, "dimensions_of_bonding": 3, "is_polar": true, "nearest_neighbours_Å": {"Cu–O": 1.9, "Mg–O": 2.01}, "neighbours": {"Cu1": "6 O (2 at 1.95, 2 at 2.21 and 2 at 2.23 Å, the nearest two 162° apart) [CuO₆ octahedron, uneven bonds, angles 82 to 97°]", "Cu2, Cu4, Cu5, Cu6 and Cu7": "5 O (4 at 1.91 to 2.02 and 1 at 2.54 to 2.57 Å) [1 more O at 2.87 to 2.91 Å]", "Cu3": "6 O (4 at 1.90 to 2.01 and 2 at 2.59 to 2.77 Å) and 2 Cu at 2.79 Å", "Mg1, Mg2, Mg3, Mg4 and Mg5": "6 O at 2.01 to 2.18 Å [MgO₆ octahedron, angles 82 to 97°]", "O1, O3, O4 and O6": "4 Cu (2 at 1.90 to 1.92 and 2 at 2.54 to 2.57 Å) and 2 Mg at 2.01 to 2.02 Å", "O2": "4 Cu (2 at 1.91 and 2 at 2.59 Å) and 2 Mg at 2.01 Å", "O5": "5 Cu (2 at 1.92, 1 at 1.95 and 2 at 2.57 Å) and 1 Mg at 2.08 Å", "O7": "4 Cu (1 at 1.91, 2 at 1.99 and 1 at 2.23 Å) and 1 Mg at 2.12 Å", "O8": "5 Cu (4 at 1.93 to 2.21 and 1 at 2.77 Å) and 1 Mg at 2.16 Å", "O9, O10, O11 and O12": "3 Cu at 1.94 to 2.02 Å and 2 Mg at 2.11 to 2.18 Å"}, "shortest_distances_of_other_pairs_Å": {"Cu–Mg": 2.89, "Mg–Mg": 3.19}, "lowest_mixture_of_other_formulas": [{"formula": "CuO", "space_group": "C2/c", "share_of_atoms": 0.708, "formation_energy_eV_per_atom": -0.771, "structure_is_from": "the Materials Project"}, {"formula": "MgO", "space_group": "Fm-3m", "share_of_atoms": 0.292, "formation_energy_eV_per_atom": -2.973, "structure_is_from": "the Materials Project"}], "energy_above_that_mixture_meV_per_atom": 45}, "notes_on_the_results": {"notes": ["Through its 5 to 6 O, each Cu shares edges with 3 to 8 Cu and 2 to 5 Mg, and corners with 6 to 9 Cu (Cu–O–Cu 86 to 175°) and 0 to 2 Mg. Through its 6 O, Mg1 shares edges with 12 Cu, and corners with 2 Cu and 2 Mg (Mg–O–Mg 162°). Through their 6 O, Mg2, Mg4 and Mg5 each share edges with 8 Cu and 2 Mg, and corners with 4 Cu and 2 Mg (Mg–O–Mg 161 to 163°). Through its 6 O, Mg3 shares edges with 8 Cu and 2 Mg, and corners with 6 Cu.", "Whether the band gap is direct is left open, since the calculated cell is nearly 4 copies of a smaller one, whose bands it folds together.", "Without a U, the gap in r²SCAN of a compound with moments on an open d shell can be several times too narrow."]}, "run_times": {"relaxation_and_ground_state": ["The learned potential PET-MAD, first guess at the structure, which DFT may not use (48 atoms): 15 s on 4 vCPUs (AMD EPYC).", "r²SCAN single point, 77 runs: from 24 s (48 atoms, 72 k-points, light settings) to 4.2 min (48 atoms, 72 k-points, spin-polarised, light settings) on 16 vCPUs, summing to 83 min.", "r²SCAN relaxation, 2 runs (48 atoms, spin-polarised, 6 steps): 1.8 min (54 k-points) and 3.3 min (80 k-points) on 16 vCPUs (AMD EPYC).", "r²SCAN single point with band energies, 2 runs (48 atoms, 80 k-points, spin-polarised): 91 s (bands at 20 k-points) and 3.2 min (bands at 101 k-points) on 16 vCPUs (AMD EPYC).", "Together these used 25 vCPU-hours."]}}